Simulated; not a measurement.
{"formula": "Zr2IrGa2", "space_group": "P4/mbm", "property": "Mössbauer parameters", "of": {"nucleus": "193Ir"}, "method": {"name": "r²SCAN", "program": "dft", "known_error": "These runs use's own PAW data, which differ from the ground state's."}, "notes": ["Spin–orbit coupling is left out, which can move the gradients at and beside Ir. In our tests it moved some heavy elements' by next to nothing, and Bi's in Bi₂Se₃ by over half."], "values": {"sites": {"Ir": {"isomer_shift_mm_per_s": -0.07, "quadrupole_splitting_mm_per_s": 2.3, "Vzz_1e21_V_per_m2": 14.9, "asymmetry": 0, "Vzz_axis": "along c"}}}, "structure": {"cell": {"a": 6.588, "c": 4.033}, "sites": [["Zr", "4g", 0.1733, 0.6733, 0], ["Ir", "2b", 0, 0, 0.5], ["Ga", "4h", 0.3671, 0.8671, 0.5]], "relaxed_in": "r²SCAN", "starting_structure": "a calculated one from the Alexandria database"}, "ground_state": {"method": "r²SCAN", "program": "dft", "energy_above_hull_meV_per_atom": 36, "magnetic_order": "none"}, "notes_on_the_results": {"notes": ["The parameters are for atoms at rest. Velocities are for the γ ray of 73 keV. The splitting has the sign of eQVzz, for the ground level's tabulated quadrupole moment Q of +751 mb (Stone, IAEA, INDC(NDS)-0833, 2021).", "By Löwdin's projections in the DFT code, Ir's d orbitals hold 7.99 electrons, and dxy + dx²−y² − (dxz + dyz)/2 − dz² is −0.18, with z along the axis of Vzz. These counts move charge from anions to cations, so they compare only between sites with like neighbours, and to about 0.03 electron. A positive imbalance makes Vzz more positive, but uneven p orbitals, which aren't counted, often outweigh it.", "The isomer shift is against Ir metal, from the density at the nucleus by a straight line that is fitted to the measured shifts of 7 sites. So few sites make the known error itself unsure, and five of them are complex ions, which we calculated in salts of our own choice.", "The remaining notes are on the crystal's structure and ground state.", "Another structure of this formula, one from Alexandria in space group P4/mnc, lies 19 meV per atom below the crystal."]}, "run_times": {"this_property": ["r²SCAN single point with electric field gradients (10 atoms, 2,268 k-points): 74 s on 4 vCPUs (Intel Xeon).", "r²SCAN single point with electric field gradients on a coarser k-mesh as a check (10 atoms, 1,078 k-points): 32 s on 4 vCPUs (Intel Xeon).", "r²SCAN single point (10 atoms, 504 k-points): 44 s on 4 vCPUs (Intel Xeon).", "Together these used 10 vCPU-minutes."]}}